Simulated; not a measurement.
{"formula": "Ba3IrIn3", "space_group": "C2/m", "property": "electric field gradients and quadrupole couplings", "method": {"name": "r²SCAN", "program": "dft", "known_error": "These runs use's own PAW data, which differ from the ground state's."}, "notes": ["The gradients are for atoms at rest. Vzz is the tensor's principal value of largest size. A coupling is the size of eQVzz/h, for the isotope's tabulated quadrupole moment Q (Stone, IAEA, INDC(NDS)-0833, 2021). A site's number counts its element's sites in the structure's order.", "Spin–orbit coupling is left out, which can move the gradients at and beside Ir and In. In our tests it moved some heavy elements' by next to nothing, and Bi's in Bi₂Se₃ by over half."], "caution": "Some of these results are doubtful; see the notes after them.", "values": {"sites": {"Ba1": {"Vzz_1e21_V_per_m2": 7.1, "asymmetry": 0.02, "isotope": "137Ba", "quadrupole_coupling_size_MHz": 40.5, "highest_NQR_line_MHz": 20.3}, "Ba2": {"Vzz_1e21_V_per_m2": 4.21, "asymmetry": 0.07, "isotope": "137Ba", "quadrupole_coupling_size_MHz": 24.0, "highest_NQR_line_MHz": 12.0}, "Ba3": {"Vzz_1e21_V_per_m2": -5.79, "asymmetry": 0.59, "isotope": "137Ba", "quadrupole_coupling_size_MHz": 33.0, "highest_NQR_line_MHz": 17.4}, "Ir": {"Vzz_1e21_V_per_m2": -20.1, "asymmetry": 0.07, "Vzz_axis": "towards a neighbouring In", "isotope": "191Ir", "quadrupole_coupling_size_MHz": 397, "highest_NQR_line_MHz": 199}, "In1": {"Vzz_1e21_V_per_m2": 4.55, "asymmetry": 0.98, "isotope": "115In", "quadrupole_coupling_size_MHz": 85.0, "highest_NQR_line_MHz": 13.0}, "In2": {"Vzz_1e21_V_per_m2": 13.2, "asymmetry": 0.59, "isotope": "115In", "quadrupole_coupling_size_MHz": 246, "highest_NQR_line_MHz": 39.8}, "In3": {"Vzz_1e21_V_per_m2": -16.4, "asymmetry": 0.98, "isotope": "115In", "quadrupole_coupling_size_MHz": 307, "highest_NQR_line_MHz": 46.9}}}, "structure": {"cell": {"a": 13.361, "b": 4.362, "c": 17.381, "beta": 107.43}, "sites": [["Ba", "4i", 0.0214, 0, 0.3946], ["Ba", "4i", 0.1175, 0, 0.9187], ["Ba", "4i", 0.2436, 0, 0.251], ["Ir", "4i", 0.3003, 0, 0.622], ["In", "4i", 0.3076, 0, 0.4606], ["In", "4i", 0.401, 0, 0.9204], ["In", "4i", 0.4682, 0, 0.762]], "relaxed_in": "r²SCAN", "starting_structure": "a calculated one from the Alexandria database"}, "ground_state": {"method": "r²SCAN", "program": "dft", "energy_above_hull_meV_per_atom": 72, "magnetic_order": "none"}, "notes_on_the_results": {"notes": ["By Löwdin's projections in the DFT code, Ir's d orbitals hold 8.26 electrons, and dxy + dx²−y² − (dxz + dyz)/2 − dz² is +0.14, with z along the axis of Vzz. These counts move charge from anions to cations, so they compare only between sites with like neighbours, and to about 0.03 electron. A positive imbalance makes Vzz more positive, but uneven p orbitals, which aren't counted, often outweigh it.", "The gradient at Ir is less sure than the known error says.", "At Ba1, Ba2, Ba3, In1, In2 and In3, a coarser mesh of k-points may change the gradient by up to a quarter, or by 0.04 × 10²¹ V/m² where it is small.", "Where the asymmetry is near 1, Vzz's sign and axis say little."]}, "run_times": {"this_property": ["r²SCAN single point with electric field gradients (14 atoms, 441 k-points): 42 s on 16 vCPUs (Intel Xeon).", "r²SCAN single point with electric field gradients on a coarser k-mesh as a check (14 atoms, 216 k-points): 68 s on 4 vCPUs (Intel Xeon).", "r²SCAN single point (14 atoms, 216 k-points): 31 s on 16 vCPUs (AMD EPYC).", "Together these used 24 vCPU-minutes."]}}